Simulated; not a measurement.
{"series": "Reductive elimination of H–X from Mo(O)HX2, in the gas", "what_changes": "the ligand X", "about": "These values are gathered from the members' own records, and the series may have further members that aren't given here. A pair of members is compared in the methods that have both. The methods disagree on it if two put it in opposite orders, each by more than any stated margin, and it's otherwise too close to tell if one is within that margin. Signs are counted likewise. A percentage is null where the mean size is within the margin. Agreement between methods doesn't show that they're right.", "quantities": [{"quantity": "the reaction's enthalpy at 298 K, in kJ/mol", "methods_and_checks": ["Single points, in Gaussian bases, on PBE0-D3(BJ) structures, with shared vibrational and spin–orbit terms. CCSD(T) is in a triple-zeta basis, with MP2's correction to quadruple zeta. A member may never have been made. The check that follows covers only the members that are marked as within it. On 16 measured enthalpies of reductive elimination (of H2, CH4, SiH4 or a halogen, mostly from groups 13 and 14), ωB97M-V is off by a mean of 11 kJ/mol (3.7%), and passes the marks that were set beforehand."], "members": [{"member": "Mo(O)HF2 (X = F)", "ωB97M-V": 231.5, "PBE0-D3(BJ)": 223.6, "r²SCAN-D4": 249.5, "ωB97M(2)": 228.1, "CCSD(T)": 218.1}, {"member": "Mo(O)HCl2 (X = Cl)", "note": "CCSD(T) is unsure for the saddle, whose T1 diagnostic is 0.053. Its own record has more doubts.", "ωB97M-V": 240.0, "PBE0-D3(BJ)": 242.7, "r²SCAN-D4": 262.1, "ωB97M(2)": 245.9, "CCSD(T)": 240.1}, {"member": "Mo(O)HBr2 (X = Br)", "note": "CCSD(T) is unsure for the saddle, whose T1 diagnostic is 0.078.", "ωB97M-V": 245.8, "PBE0-D3(BJ)": 251.7, "r²SCAN-D4": 269.7, "ωB97M(2)": 258.3, "CCSD(T)": 251.6}], "agreement": {"margin": 4.0, "all methods": {"on_each_member's_sign": {"agree": 3, "disagree": 0}, "on_each_pair's_order": {"agree": 3, "disagree": 0}}, "PBE0-D3(BJ) against ωB97M-V": {"on_each_member's_sign": {"agree": 3, "disagree": 0}, "on_each_pair's_order": {"agree": 3, "disagree": 0}, "mean_difference": 0.233, "mean_absolute_difference_as_percent_of_the_mean_size": 2.3, "mean_absolute_difference_in_changes_between_members_as_percent_of_their_mean_size": 96.5}, "r²SCAN-D4 against ωB97M-V": {"on_each_member's_sign": {"agree": 3, "disagree": 0}, "on_each_pair's_order": {"agree": 3, "disagree": 0}, "mean_difference": 21.3, "mean_absolute_difference_as_percent_of_the_mean_size": 8.9, "mean_absolute_difference_in_changes_between_members_as_percent_of_their_mean_size": 41.3}, "ωB97M(2) against ωB97M-V": {"on_each_member's_sign": {"agree": 3, "disagree": 0}, "on_each_pair's_order": {"agree": 3, "disagree": 0}, "mean_difference": 5.0, "mean_absolute_difference_as_percent_of_the_mean_size": 3.0, "mean_absolute_difference_in_changes_between_members_as_percent_of_their_mean_size": 111.2}, "CCSD(T) against ωB97M-V": {"on_each_member's_sign": {"agree": 3, "disagree": 0}, "on_each_pair's_order": {"agree": 3, "disagree": 0}, "mean_difference": -2.5, "mean_absolute_difference_as_percent_of_the_mean_size": 2.7, "mean_absolute_difference_in_changes_between_members_as_percent_of_their_mean_size": 134.3}}}, {"quantity": "the saddle point's enthalpy over the separate reactants at 298 K, in kJ/mol", "methods_and_checks": ["Single points, in Gaussian bases, on PBE0-D3(BJ) structures, with shared vibrational and spin–orbit terms. CCSD(T) is in a triple-zeta basis, with MP2's correction to quadruple zeta. A member may never have been made. The check that follows covers only the members that are marked as within it. A check on 9 measured activation energies (of β-hydride elimination from alkyls of B, Al and Ga, and of the decay of SiH4, Si2H6 and GeH4) missed its marks, as only 5 gave a saddle in PBE0. With ωB97M-V added for such saddles, 9 of the same cases give one, and ωB97M-V is off by a mean of 10 kJ/mol (6.3%), and most on Si2H6, whose saddle lies under its products. Its changes between like molecules are 83% off, and too few are clear for a verdict."], "members": [{"member": "Mo(O)HF2 (X = F)", "note": "PBE0-D3(BJ) gave no saddle here that could be followed down to both sides, so for this barrier the structures and vibrations of the saddle and the reactants are ωB97M-V's. The saddle is a doublet, and leads to products of that spin or to their complex. Reaching the quartet product needs a change of spin, and a saddle in that spin may lie lower. In enthalpy the saddle lies below the separate products, so parting those takes more than this barrier.", "ωB97M-V": 221.8, "PBE0-D3(BJ)": 223.8, "r²SCAN-D4": 232.3, "ωB97M(2)": 224.9, "CCSD(T)": 221.8}, {"member": "Mo(O)HCl2 (X = Cl)", "note": "The saddle is a doublet, and leads to products of that spin or to their complex. Reaching the quartet product needs a change of spin, and a saddle in that spin may lie lower. In enthalpy the saddle lies below the separate products, so parting those takes more than this barrier. CCSD(T) is unsure for the saddle, whose T1 diagnostic is 0.053. The DFT code warned of the saddle in CCSD(T) (reference not lowest), so that method's value is less sure.", "ωB97M-V": 207.2, "PBE0-D3(BJ)": 223.4, "r²SCAN-D4": 242.7, "ωB97M(2)": 216.0, "CCSD(T)": 220.7}, {"member": "Mo(O)HBr2 (X = Br)", "note": "The saddle is a doublet, and leads to products of that spin or to their complex. Reaching the quartet product needs a change of spin, and a saddle in that spin may lie lower. In enthalpy the saddle lies below the separate products, so parting those takes more than this barrier. CCSD(T) is unsure for the saddle, whose T1 diagnostic is 0.078.", "ωB97M-V": 206.1, "PBE0-D3(BJ)": 223.6, "r²SCAN-D4": 243.1, "ωB97M(2)": 219.5, "CCSD(T)": 225.6}], "agreement": {"margin": 4.0, "all methods": {"on_each_member's_sign": {"agree": 3, "disagree": 0}, "on_each_pair's_order": {"agree": 0, "disagree": 2, "too_close_to_tell": 1}}, "PBE0-D3(BJ) against ωB97M-V": {"on_each_member's_sign": {"agree": 3, "disagree": 0}, "on_each_pair's_order": {"agree": 0, "disagree": 0, "too_close_to_tell": 3}, "mean_difference": 11.9, "mean_absolute_difference_as_percent_of_the_mean_size": 5.6, "mean_absolute_difference_in_changes_between_members_as_percent_of_their_mean_size": 98.7}, "r²SCAN-D4 against ωB97M-V": {"on_each_member's_sign": {"agree": 3, "disagree": 0}, "on_each_pair's_order": {"agree": 0, "disagree": 2, "too_close_to_tell": 1}, "mean_difference": 27.7, "mean_absolute_difference_as_percent_of_the_mean_size": 13.1, "mean_absolute_difference_in_changes_between_members_as_percent_of_their_mean_size": 168.8}, "ωB97M(2) against ωB97M-V": {"on_each_member's_sign": {"agree": 3, "disagree": 0}, "on_each_pair's_order": {"agree": 2, "disagree": 0, "too_close_to_tell": 1}, "mean_difference": 8.43, "mean_absolute_difference_as_percent_of_the_mean_size": 4.0, "mean_absolute_difference_in_changes_between_members_as_percent_of_their_mean_size": 65.6}, "CCSD(T) against ωB97M-V": {"on_each_member's_sign": {"agree": 3, "disagree": 0}, "on_each_pair's_order": {"agree": 0, "disagree": 0, "too_close_to_tell": 3}, "mean_difference": 11.0, "mean_absolute_difference_as_percent_of_the_mean_size": 5.2, "mean_absolute_difference_in_changes_between_members_as_percent_of_their_mean_size": 124.2}}}]}